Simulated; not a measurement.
{"formula": "Sb2As", "space_group": "C2/m", "property": "orbital make-up of the electronic states", "method": {"name": "r²SCAN+rVV10, with Löwdin's projections of the states", "program": "our DFT code", "known_error": "In our tests on 61 crystals, our DFT code and VASP agreed within 0.05 eV on a centre and 1 point on a share nine times in ten, but another choice of orbitals often changes a share by 10 to 60% of itself, and typically moves a centre by 0.1 eV, or by 0.3 for an early metal's d and 0.7 for a metal's p."}, "notes": ["Our DFT code projects the states on free atoms' orbitals, made orthogonal by Löwdin's method, and our own script averages over energy, so counts and shares are approximate.", "A shell's centre is the mean energy of the middle 80% of its filled states, over all its element's atoms, and its marks are the means around their 10% and 90% points. Its count includes its share of the bonds, so a formally empty shell has one too.", "Energies are from the Fermi level, and states are counted down to −17 eV. A shell may have gaps between its marks, so its centre is a mean and needn't be a level. Weight in a distant band can pull a mark far out, and the centre too.", "Densities of states are of both spins, and are converged to about 5%, except beside narrow peaks and in dips. Those at the Fermi level are averaged over about 0.1 eV, so beside a steep edge they take in its tail.", "The rest of the states lies in shells that aren't named, such as most elements' outer s, or in no orbital, as between the atoms.", "These states are calculated without spin–orbit coupling, which would split Sb 5p."], "structure": {"cell": {"a": 12.49, "b": 4.202, "c": 6.044, "beta": 88.3}, "sites": [["Sb", "4i", 0.0026, 0, 0.2589], ["Sb", "4i", 0.3273, 0, 0.2283], ["As", "4i", 0.3372, 0, 0.7787]], "relaxed_in": "r²SCAN+rVV10", "starting_structure": "a calculated one from the Alexandria database"}, "values": {"filled_shells": {"Sb 5s": {"electrons_per_atom": 1.8, "centre_eV": -9.25, "lower_mark_eV": -12.4, "upper_mark_eV": -3.8}, "Sb 5p": {"electrons_per_atom": 3.1, "centre_eV": -3.48, "lower_mark_eV": -9.1, "upper_mark_eV": -0.8}, "As 4s": {"electrons_per_atom": 1.8, "centre_eV": -10.87, "lower_mark_eV": -13.1, "upper_mark_eV": -4.6}, "As 4p": {"electrons_per_atom": 3.4, "centre_eV": -3.51, "lower_mark_eV": -8.2, "upper_mark_eV": -1.0}}, "states_at_the_fermi_level_per_eV_per_atom": 0.41, "mean_states_per_eV_per_atom_in_ranges_from_the_fermi_level": {"−1.5 to 0 eV": 0.45, "−0.3 to 0 eV": 0.4, "0 to 0.3 eV": 0.41, "0 to 1.5 eV": 0.46}, "shares_at_the_fermi_level_percent": {"Sb 5p": 57, "As 4p": 27, "Sb 5s": 9, "As 4s": 4, "the rest": 3}, "states_at_the_fermi_level_per_eV_per_atom_of_its_element": {"Sb 5s": 0.055, "Sb 5p": 0.35, "As 4s": 0.051, "As 4p": 0.33}}, "ground_state": {"method": "r²SCAN+rVV10", "program": "our DFT code", "energy_above_hull_meV_per_atom": 80, "magnetic_order": "none"}, "notes_on_the_results": {"notes": ["Within 1.5 eV of the Fermi level the density of states, per eV and atom and averaged over about 0.1 eV, is highest (0.53) at −1.10 eV. Within 1.5 eV of the Fermi level it is lowest (0.37) at −0.50 eV."]}, "run_times": {"this_property": ["Our DFT code, r²SCAN+rVV10 single point with density of states (6 atoms, 486 k-points, 3,179-point k-mesh for the density of states): 36 s on 16 vCPUs (AMD EPYC)."]}}